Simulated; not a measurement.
{"formula": "Pt2Si3", "space_group": "P6_3/mmc", "property": "Seebeck coefficient against doping and temperature", "of": {"carriers": "holes"}, "method": {"name": "Boltzmann equation at a constant relaxation time, on r²SCAN's bands with spin–orbit coupling", "program": "The DFT code and BoltzTraP2 26.3.1", "known_error": "In our tests on six undoped semimetals at 300 K, it had the wrong sign in four, and missed the measured coefficients by 9 to 177 μV/K. In later tests with the DFT code on ScAs and WSi₂, whose bands overlap by over 1 eV, it had the right signs, and missed their small coefficients by up to 7 μV/K. Our only test on a doped crystal whose bands overlap by over 0.1 eV in r²SCAN was Cu₃SbSe₄, which is really a semiconductor, and there it missed measured coefficients by up to 340 μV/K."}, "notes": ["Each mass is that of one parabolic band with as many holes and the same conductivity or Seebeck coefficient. Those are of the holes alone, and count the undoped crystal's own among them.", "The values without an axis are for grains of all orientations side by side.", "While one sign of carrier conducts, the coefficient depends on how the relaxation time changes with energy, and not on its length. The second set of values has scattering in proportion to the density of states, which in doped crystals missed measurements by more, nearly always falling short, and sometimes had the wrong sign. Among undoped semimetals it had the measured sign in CoSi, NbP, NbAs, TaAs and ScAs, but on r²SCAN's bands not in Fe₂VAl.", "Doping only moves the Fermi level in the static crystal's bands, which is crude at 10²¹ per cm³. Phonon drag and polarons are left out, and whether the crystal can be so doped or so heated isn't calculated."], "caution": "Some of these results are doubtful; see the notes after them.", "values": {"seebeck_coefficient_microvolt_per_K": null}, "structure": {"cell": {"a": 3.91, "c": 12.011}, "sites": [["Pt", "4f", "1/3", "2/3", 0.1369], ["Si", "2b", 0, 0, 0.25], ["Si", "4f", "1/3", "2/3", 0.5648]], "relaxed_in": "r²SCAN", "starting_structure": "a calculated one from the Materials Project"}, "ground_state": {"method": "r²SCAN", "program": "dft", "energy_above_hull_meV_per_atom": 17, "magnetic_order": "none"}, "notes_on_the_results": {"notes": ["The interpolation puts a band edge 62 meV beyond every calculated level, which is more than our check allows. So the figures are only a guide, and aren't counted as this crystal's values.", "The undoped crystal's own electrons and holes change the coefficient by 10 μV/K or more up to 10²¹ per cm³ at 300 K, up to 10²¹ at 600 K and up to 10²¹ at 900 K, and the second set's often at heavier doping and lower temperature too. Those values hang on the overlap, and on giving electrons and holes the same relaxation time.", "The bands have an overlap of 3.26 eV, against an overlap of 3.56 eV without spin–orbit coupling. A narrow gap or an overlap can change much with the method, and these results with it.", "Within 0.3 eV of their top, the valence bands have maxima at Γ (one valley), at a point near k = (0, 0, 0.19) (2 valleys, 0.01 eV lower) and at a point near k = (0, 0, 0.08) (2 valleys, 0.25 eV lower). Here k is in the reciprocal axes of the conventional cell. Valleys with a barrier of under 15 meV between them count as one.", "BoltzTraP2 interpolated the bands from 672 k-points that symmetry leaves distinct, and misses further points in and around the overlap by about 11 meV.", "If the real crystal has a gap, even HSE06 may leave it too narrow or closed, since the structure was relaxed without one, which can move the bonds that set it.", "The undoped values hang on the overlap, and the coefficient above all on the assumption that electrons and holes have the same relaxation time.", "The highest power factor is sought among the dopings of 10¹⁷ to 10²¹ per cm³ that give the coefficient the carriers' own sign, and leave the Fermi level within 0.5 eV of the overlap. At 300, 600 and 900 K it is still rising at one of those limits. At 300, 600 and 900 K its coefficient is under 100 μV/K in size, so the carriers' own conduction of heat would leave a poor thermoelectric."]}, "run_times": {"this_property": ["r²SCAN+SOC single point with band energies, 4 runs (10 atoms, 484 k-points): from 10 s (bands at 28 k-points) to 40 s (bands at 184 k-points) on 16 vCPUs, summing to 1.9 min.", "BoltzTraP2, band interpolation and Boltzmann transport (10 atoms, 12 bands, 672 irreducible k-points): 24 s on 4 vCPUs (Intel Xeon).", "BoltzTraP2, band interpolation and search for valleys (10 atoms, 12 bands, 672 irreducible k-points): 18 s on 4 vCPUs (Intel Xeon).", "Together these used 33 vCPU-minutes."]}}